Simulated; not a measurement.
{"formula": "Ba3Co3(TeO6)(PO4)2", "space_group": "P321", "property": "Bader charges", "method": {"name": "r²SCAN+U (U = 2.3 eV on Co), with Bader's analysis of the density", "program": "our DFT code", "known_error": "In our tests on over 100 crystals, our DFT code's and VASP's mean charges of an element differed by 0.01 e in the median, and by about 0.3 e at most, in perchlorates, where our DFT code's match a calculation with all the electrons."}, "notes": ["Sites are numbered by element in the order of the structure's list, and are given only where an element's atoms differ by 0.05 e or more.", "A Bader charge is not an oxidation state: in a salt it's usually smaller, and in an alloy it also counts how the atoms share the space.", "Our own script averages the atoms' charges, and gives any maximum of the density on a bond between two like atoms of a non-metal or metalloid to those atoms.", "The values leave out spin–orbit coupling.", "The remaining notes are on the crystal's structure and ground state.", "In our tests on oxides, the gap in r²SCAN with a U missed measured ones by 0.5 eV on average, and was about as often too wide as too narrow.", "r²SCAN+U can choose the wrong magnetic order, or give one to a crystal that really has none."], "values": {"mean_charges_e": {"Ba": 1.67, "Co": 1.4, "P": 3.86, "Te": 3.41, "O": -1.45}, "charges_of_unlike_sites_e": {"O1": -1.59, "O2": -1.29, "O3": -1.56}, "mean_basin_volumes_Å3": {"Ba": 24.6, "Co": 10.8, "P": 2.9, "Te": 8.5, "O": 15.2}}, "structure": {"cell": {"a": 8.497, "c": 5.322}, "sites": [["Ba", "3e", 0.4363, 0, 0], ["Co", "3f", 0.7636, 0, 0.5], ["P", "2d", "1/3", "2/3", 0.5384], ["Te", "1a", 0, 0, 0], ["O", "2d", "1/3", "2/3", 0.2512], ["O", "6g", 0.0938, 0.2146, 0.2088], ["O", "6g", 0.1899, 0.7093, 0.6485]], "relaxed_in": "r²SCAN+U (U = 2.3 eV on Co)", "starting_structure": "a calculated one from the Alexandria database"}, "ground_state": {"method": "r²SCAN+U", "program": "our DFT code", "energy_above_hull_meV_per_atom": 1, "magnetic_order": "antiferromagnetic"}, "run_times": {"this_property": ["Our DFT code, r²SCAN+U single point with Bader charges (46 atoms, 72 k-points, spin-polarised): 3.9 min on 16 vCPUs (AMD EPYC)."]}}